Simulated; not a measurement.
{"formula": "BaPt2Al5", "space_group": "Immm", "property": "relaxed structure and formation energy", "method": {"name": "r²SCAN", "program": "dft", "known_error": "On alloys and other crystals with few anions or none in our tests, it missed measured formation enthalpies by 0.05 eV per atom and volumes by 1.5% on average. Its competing phases and elements may have used one too. Put on one zero, their energies agreed within 0.13 meV per atom in nine of ten, but about one magnetic run in fifty ended in another state."}, "notes": ["A learned potential took the relaxation's first steps, and DFT finished it. No distortion of lower symmetry was looked for, except any that an order of spins or orbitals brings, so the crystal may be unstable against one.", "The values with spin–orbit coupling rest on a further run, with no atom moved. All the others leave it out.", "The hull is built from a list of measured and predicted phases of these elements, in the same method. Most of those were relaxed by a learned potential and then loosely by DFT, which in a few left the potential's cell as it was.", "In our tests the cohesive energies of 22 transition metals missed by 0.4 eV per atom on average, and a compound carries its elements' errors in proportion.", "The states at the Fermi level are averaged over about 0.1 eV.", "A label such as Al1 counts that element's sites, in the structure's order.", "The formation energy is relative to bcc Ba, fcc Pt and fcc Al.", "Our list of phases has no other structure of this formula, so none was compared."], "values": {"formation_energy_eV_per_atom": -0.866, "energy_above_hull_meV_per_atom": 0, "cohesive_energy_eV_per_atom": 4.79, "band_gap_eV": 0.0, "states_at_fermi_level_per_eV_per_atom": 0.27, "unenhanced_sommerfeld_coefficient_mJ_per_K2_per_mol_of_atoms": 0.65, "density_g_per_cm3": 6.88, "volume_Å3_per_atom": 19.98, "magnetic_order": "none", "formation_energy_with_spin_orbit_eV_per_atom": -0.86, "band_gap_with_spin_orbit_eV": 0.0, "states_at_fermi_level_with_spin_orbit_per_eV_per_atom": 0.29, "dimensions_of_bonding": 3, "is_polar": false, "nearest_neighbours_Å": {"Pt–Al": 2.38, "Ba–Pt": 3.52}, "neighbours": {"Ba": "4 Pt at 3.52 Å, 14 Al (8 at 3.54, 2 at 3.65 and 4 at 3.75 Å) and 2 Ba at 4.21 Å", "Pt": "7 Al (1 at 2.38, 2 at 2.53 and 4 at 2.60 Å) and 2 Ba at 3.52 Å", "Al1": "2 Pt at 2.38 Å (180° apart), 8 Al at 3.04 Å and 2 Ba at 3.65 Å", "Al2": "3 Pt (1 at 2.53 and 2 at 2.60 Å), 5 Al (1 at 2.76, 2 at 2.90 and 2 at 3.04 Å) and 3 Ba (2 at 3.54 and 1 at 3.75 Å) [1 more Al at 3.42 Å]"}, "lowest_mixture_of_other_formulas": [{"formula": "PtAl2", "space_group": "Fm-3m", "share_of_atoms": 0.469, "formation_energy_eV_per_atom": -0.966, "structure_is_from": "the Materials Project"}, {"formula": "BaPtAl2", "space_group": "Cmcm", "share_of_atoms": 0.375, "formation_energy_eV_per_atom": -0.858, "structure_is_by_analogy": true}, {"formula": "BaAl4", "space_group": "I4/mmm", "share_of_atoms": 0.156, "formation_energy_eV_per_atom": -0.28, "structure_is_from": "the Materials Project"}], "energy_above_that_mixture_meV_per_atom": -48}, "structure": {"cell": {"a": 4.209, "b": 7.301, "c": 10.401}, "sites": [["Ba", "2a", 0, 0, 0], ["Pt", "4j", 0.5, 0, 0.2713], ["Al", "2d", 0.5, 0, 0.5], ["Al", "8l", 0, 0.1888, 0.3355]], "relaxed_in": "r²SCAN", "before_relaxation": {"source": "a calculated one from the Open Quantum Materials Database", "space_group": "Immm", "cell": {"a": 4.225, "b": 7.332, "c": 10.44}, "sites": [["Ba", "2a", 0, 0, 0], ["Pt", "4j", 0.5, 0, 0.2704], ["Al", "2d", 0.5, 0, 0.5], ["Al", "8l", 0, 0.1894, 0.3382]]}}, "notes_on_the_results": {"notes": ["The relaxed crystal is itself among the listed phases, one from OQMD.", "No moments survive from a start with parallel spins."]}, "run_times": {"relaxation_and_ground_state": ["The learned potential PET-MAD, first guess at the structure, which DFT may not use (8 atoms): 13 s on 4 vCPUs (AMD EPYC).", "r²SCAN single point, 4 runs (8 atoms): from 9 s (288 k-points, light settings) to 14 s (540 k-points) on 4 vCPUs (AMD EPYC), summing to 45 s.", "r²SCAN relaxation, 2 runs (8 atoms, 5 steps): 8 s (288 k-points) and 12 s (540 k-points) on 16 vCPUs (AMD EPYC).", "r²SCAN single point with band energies (8 atoms, 288 k-points, bands at 244 k-points): 11 s on 16 vCPUs (AMD EPYC).", "r²SCAN single point with density of states (8 atoms, 135 k-points, 1,080-point k-mesh for the density of states): 9 s on 16 vCPUs (AMD EPYC).", "r²SCAN+SOC single point with density of states (8 atoms, 135 k-points, 1,080-point k-mesh for the density of states): 18 s on 16 vCPUs (AMD EPYC).", "Together these used 19 vCPU-minutes."]}}